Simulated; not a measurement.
{"formula": "SrPt2GaSi", "space_group": "P4/nmm", "property": "relaxed structure and formation energy", "method": {"name": "r²SCAN", "program": "our DFT code", "known_error": "On alloys and other crystals with few anions or none in our tests, it missed measured formation enthalpies by 0.05 eV per atom and volumes by 1.5% on average. Its competing phases and elements may have used one too. Put on one zero, their energies agreed within 0.13 meV per atom in nine of ten, but about one magnetic run in fifty ended in another state."}, "notes": ["A learned potential took the relaxation's first steps, and DFT finished it. No distortion of lower symmetry was looked for, except any that an order of spins or orbitals brings, so the crystal may be unstable against one.", "The values with spin–orbit coupling rest on a further run, with no atom moved. All the others leave it out. In our tests on six compounds, our DFT code and VASP differed by 0.01 eV per atom on average in the coupling's effect on the formation energy.", "The hull is built from a list of measured and predicted phases of these elements, in the same method. Most of those were relaxed by a learned potential and then loosely by DFT, which in a few left the potential's cell as it was.", "In our tests the cohesive energies of 22 transition metals missed by 0.4 eV per atom on average, and a compound carries its elements' errors in proportion.", "The states at the Fermi level are averaged over about 0.1 eV.", "A label such as Pt1 counts that element's sites, in the structure's order.", "Our list of phases has no other structure of this formula, so none was compared."], "values": {"formation_energy_eV_per_atom": -0.975, "energy_above_hull_meV_per_atom": 0, "cohesive_energy_eV_per_atom": 5.11, "band_gap_eV": 0.0, "states_at_fermi_level_per_eV_per_atom": 0.54, "unenhanced_sommerfeld_coefficient_mJ_per_K2_per_mol_of_atoms": 1.28, "density_g_per_cm3": 10.07, "volume_Å3_per_atom": 18.99, "magnetic_order": "none", "formation_energy_with_spin_orbit_eV_per_atom": -0.954, "band_gap_with_spin_orbit_eV": 0.0, "states_at_fermi_level_with_spin_orbit_per_eV_per_atom": 0.53, "dimensions_of_bonding": 3, "is_polar": false, "nearest_neighbours_Å": {"Pt–Si": 2.42, "Pt–Ga": 2.59, "Sr–Pt": 3.26}, "neighbours": {"Sr": "8 Pt (4 at 3.26 and 4 at 3.32 Å), 4 Ga at 3.33 Å and 4 Si at 3.34 Å [1 more Si at 3.71 Å]", "Pt1": "4 Si at 2.48 Å, 4 Pt at 3.07 Å and 4 Sr at 3.32 Å", "Pt2": "1 Si at 2.42 Å, 4 Ga at 2.59 Å and 4 Sr at 3.26 Å", "Ga": "4 Pt at 2.59 Å, 4 Ga at 3.07 Å and 4 Sr at 3.33 Å [distorted cuboctahedron]", "Si": "5 Pt (1 at 2.42 and 4 at 2.48 Å) and 4 Sr at 3.34 Å [1 more Sr at 3.71 Å]"}, "shortest_distances_of_other_pairs_Å": {"Si–Si": 3.9}, "lowest_mixture_of_other_formulas": [{"formula": "SrPt2Ga2", "space_group": "P4/nmm", "share_of_atoms": 0.5, "formation_energy_eV_per_atom": -0.935, "structure_is_from": "Alexandria"}, {"formula": "SrPt2Si2", "space_group": "C2/c", "share_of_atoms": 0.5, "formation_energy_eV_per_atom": -1.004, "structure_is_from": "our own calculations"}], "energy_above_that_mixture_meV_per_atom": -5}, "structure": {"origin_choice": 2, "cell": {"a": 4.34, "c": 10.08}, "sites": [["Sr", "2c", 0.25, 0.25, 0.2491], ["Pt", "2a", 0.75, 0.25, 0], ["Pt", "2c", 0.25, 0.25, 0.6407], ["Ga", "2b", 0.75, 0.25, 0.5], ["Si", "2c", 0.25, 0.25, 0.8807]], "relaxed_in": "r²SCAN", "before_relaxation": {"source": "a calculated one from the Open Quantum Materials Database", "space_group": "P4/nmm", "origin_choice": 2, "cell": {"a": 4.385, "c": 10.091}, "sites": [["Sr", "2c", 0.25, 0.25, 0.248], ["Pt", "2a", 0.75, 0.25, 0], ["Pt", "2c", 0.25, 0.25, 0.6412], ["Ga", "2b", 0.75, 0.25, 0.5], ["Si", "2c", 0.25, 0.25, 0.8817]]}}, "notes_on_the_results": {"notes": ["The formation energy is relative to fcc Sr (ferromagnetic in r²SCAN, unlike the real metal; the moments lower it by about 8 meV per atom), fcc Pt, α-Ga and diamond Si.", "The relaxed crystal is itself among the listed phases, one from OQMD.", "No lower state came from starting with parallel or opposed spins."]}, "run_times": {"relaxation_and_ground_state": ["The learned potential PET-MAD, first guess at the structure, which DFT may not use (10 atoms): 11 s on 4 vCPUs (AMD EPYC).", "Our DFT code, r²SCAN single point, 10 runs (10 atoms): from 11 s (192 k-points, light settings) to 35 s (192 k-points, spin-polarised, light settings) on 4 vCPUs, summing to 3.0 min.", "Our DFT code, r²SCAN single point, 3 runs (20 atoms, spin-polarised, light settings): from 12 s (98 k-points) to 18 s (128 k-points) on 16 vCPUs (AMD EPYC), summing to 43 s.", "Our DFT code, r²SCAN relaxation (10 atoms, 196 k-points, 5 steps): 21 s on 4 vCPUs (AMD EPYC).", "Our DFT code, r²SCAN single point with band energies (10 atoms, 256 k-points, bands at 126 k-points): 13 s on 16 vCPUs (AMD EPYC).", "Our DFT code, r²SCAN single point with density of states (10 atoms, 147 k-points, 1,176-point k-mesh for the density of states): 23 s on 4 vCPUs (AMD EPYC).", "Our DFT code, r²SCAN+SOC single point with density of states (10 atoms, 147 k-points, 1,176-point k-mesh for the density of states): 29 s on 16 vCPUs (AMD EPYC).", "Together these used 38 vCPU-minutes."]}}